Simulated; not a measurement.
{"formula": "NiRhPtGa", "space_group": "I-4m2", "property": "magnetic ground state among collinear orders", "method": {"name": "r²SCAN", "program": "dft", "known_error": "On metals of V to Ni other than oxides and halides in our tests, it told rightly whether a magnet has a net moment or is an antiferromagnet in 82 of 96, made strong magnets' net moments 14% too large on average, and gave moments to 13 of 22 that have no magnetic order. Its competing phases and elements may have used any of our builds. Put on one zero, their energies agreed within 0.13 meV per atom in nine of ten, but about one magnetic run in fifty ended in another state."}, "notes": ["The moments are spins alone, and a site's is that within a sphere whose radius is about 0.4 of its atom's shortest bond.", "The values with spin–orbit coupling rest on a further run, with no atom moved and the spins started along c. All the others leave it out.", "Moments that are too large can reverse the polarisation's sign, as they do in iron.", "In our tests r²SCAN made most magnetic metals' net moments too large, a few by over half. A weak moment can be several times too large, and even a large one may not be real."], "caution": "Some of these results are doubtful; see the notes after them.", "structure": {"cell": {"a": 3.966, "c": 6.809}, "sites": [["Ni", "2a", 0, 0, 0], ["Rh", "2c", 0, 0.5, 0.25], ["Pt", "2d", 0, 0.5, 0.75], ["Ga", "2b", 0, 0, 0.5]], "relaxed_in": "r²SCAN", "starting_structure": "a calculated one from the Alexandria database"}, "values": {"magnetic_order": "ferromagnetic", "kind_of_order_is_decided_in_this_method": true, "net_moment_μB_per_formula_unit": 1.48, "magnetisation_T": 0.32, "site_moments_μB": {"Ni": 0.99, "Rh": 0.41, "Pt": 0.17}, "spin_polarisation_at_fermi_level_percent": -53, "with_spin_orbit": {"sizes_of_spin_moments_μB": {"Ni": 0.99, "Rh": 0.41, "Pt": 0.17}, "net_spin_moment_μB_per_formula_unit": 1.48}, "without_it_on_the_same_k_points": {"sizes_of_spin_moments_μB": {"Ni": 1.0, "Rh": 0.42, "Pt": 0.18}, "net_spin_moment_μB_per_formula_unit": 1.51}, "list_of_orders_from_another_structure_or_filling": [{"order": "parallel spins (0.3 μB on Rh)", "energy_meV_per_magnetic_atom": 0}, {"order": "spins opposed in 2/3 of the Ni–Ni pairs at 4.23 Å and 1/3 at 5.98 Å (no moment on Rh)", "energy_meV_per_magnetic_atom": 4.1}, {"order": "spins opposed in half of the Ni–Ni pairs at 4.23 Å and all at 5.98 Å (0.1 μB on Rh)", "energy_meV_per_magnetic_atom": 22}, {"order": "spins opposed in 2/3 of the Ni–Ni pairs at 4.23 Å and none at 5.98 Å (no moment on Rh)", "energy_meV_per_magnetic_atom": 28}]}, "ground_state": {"method": "r²SCAN", "program": "dft", "energy_above_hull_meV_per_atom": 14}, "notes_on_the_results": {"notes": ["By their coarse meshes of k-points, the list's energies can be several meV off.", "The runs in the list of orders had another structure, spin state or filling of the orbitals than the ground state, so their energies don't measure the coupling of its spins.", "The polarisation is averaged over about 0.1 eV, and is negative since it favours the minority spin.", "The crystal's relaxation began in space group F-43m with 4 atoms in the primitive cell, and didn't keep that symmetry.", "This is the lowest state found from five collinear starts. The list's distances and energies, per Ni, are from rougher runs with fewer k-points, on the structure to which parallel spins first relaxed. One opposed order ends in a cell of another shape, which differs from this one by a strain of up to 13%, and lies 126 meV per Ni above this state. That isn't a coupling of the spins. The list leaves out the state without moments, which lies at +126.", "Parallel spins gain 104 meV per Ni by a distortion that changes the crystal's symmetry, to which an opposed order led."]}}